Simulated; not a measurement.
{"formula": "VMoO5", "space_group": "P4/n", "property": "electric field gradients and quadrupole couplings", "method": {"name": "r²SCAN+U+rVV10 (U = 1 eV on V and 2.7 eV on Mo)", "program": "dft", "known_error": "In our tests on 74 crystals, none a known magnet or with a U, 83 quadrupole couplings lay typically 10% from the measured ones, but small ones can be far off, and in four salts with nearly degenerate d orbitals Fe's Mössbauer splittings were mostly 1.6 to 3 times too large."}, "notes": ["The gradients are for atoms at rest. Vzz is the tensor's principal value of largest size. A coupling is the size of eQVzz/h, for the isotope's tabulated quadrupole moment Q (Stone, IAEA, INDC(NDS)-0833, 2021). A site's number counts its element's sites in the structure's order.", "The gradients are those of the magnetic state, whose order, uneven filling of the orbitals or slight distortion can give a site a gradient or an asymmetry that the structure's symmetry forbids. Where it makes a site's atoms differ, the largest is given. An NQR line leaves out the hyperfine field of that order, which would split it.", "The remaining notes are on the crystal's structure and ground state.", "r²SCAN+U+rVV10 can choose the wrong magnetic order, or give one to a crystal that really has none.", "A U can give moments to a compound with one d electron that really has none, as it does the metal SrVO₃, and VO₂, whose ions really pair."], "caution": "The crystal's structure or ground state is in some doubt; see the notes after the results.", "values": {"sites": {"V": {"Vzz_1e21_V_per_m2": 6.85, "asymmetry": 0.0, "Vzz_axis": "along c (towards a neighbouring O)", "isotope": "51V", "quadrupole_coupling_size_MHz": 8.61, "highest_NQR_line_MHz": 1.85}, "Mo": {"Vzz_1e21_V_per_m2": 3.63, "asymmetry": 0.0, "isotope": "95Mo", "quadrupole_coupling_size_MHz": 1.93, "highest_NQR_line_MHz": 0.579}, "O1": {"Vzz_1e21_V_per_m2": -0.41, "asymmetry": 0.0, "isotope": "17O", "quadrupole_coupling_size_MHz": 0.251, "highest_NQR_line_MHz": 0.075}, "O2": {"Vzz_1e21_V_per_m2": 4.1, "asymmetry": 0.11, "isotope": "17O", "quadrupole_coupling_size_MHz": 2.54, "highest_NQR_line_MHz": 0.76}}}, "structure": {"origin_choice": 2, "cell": {"a": 6.553, "c": 4.127}, "sites": [["V", "2c", 0.25, 0.25, 0.3434], ["Mo", "2a", 0.25, 0.75, 0], ["O", "2c", 0.25, 0.25, 0.7326], ["O", "8g", 0.0367, 0.6911, 0.7563]], "relaxed_in": "r²SCAN+U+rVV10 (U = 1 eV on V and 2.7 eV on Mo)", "starting_structure": "a measured one from the Crystallography Open Database"}, "ground_state": {"method": "r²SCAN+U+rVV10", "program": "dft", "energy_above_hull_meV_per_atom": 5, "magnetic_order": "antiferromagnetic"}, "notes_on_the_results": {"notes": ["By Löwdin's projections, V's d orbitals hold 3.22 electrons, and dxy + dx²−y² − (dxz + dyz)/2 − dz² is +0.29, with z along the axis of Vzz. These counts move charge from anions to cations, so they compare only between sites with like neighbours, and to about 0.03 electron. A positive imbalance makes Vzz more positive, but uneven p orbitals, which aren't counted, often outweigh it.", "The remaining notes are on the crystal's structure and ground state.", "An estimate puts this formula's other structure higher. It rests on a stored DFT result in the DFT code's r²SCAN+U, shifted by a fit to the scale of the DFT code's r²SCAN+U+rVV10. Only the shift depends on a structure that a learned potential relaxed.", "The electrons with a U may settle in several states, and this is the lowest that a search found in this cell."]}, "run_times": {"this_property": ["r²SCAN+U+rVV10 single point with electric field gradients (14 atoms, 192 k-points, spin-polarised): 18 s on 16 vCPUs (Intel Xeon).", "r²SCAN+U+rVV10 single point (14 atoms, 192 k-points, spin-polarised): 14 s on 16 vCPUs (AMD EPYC).", "Together these used 8.5 vCPU-minutes."]}}